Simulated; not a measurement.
{"subject": "A step of wet etching: the Si–Si bond of SiH(OH)₂–SiH₃, attacked in water by peracetic acid with HF, as an oxidant, with 3 further water molecules", "context": "The cluster is a free molecule that stands for one site of silicon, with no lattice to hold it. The etchant is met in mixtures of HF, H₂O₂ and acetic acid. Clusters and etchants are crossed systematically, so this needn't be a workable etch, and one step's rate isn't a film's etch rate.", "cluster_smiles": "O[SiH:1](O)[SiH3:2]", "etchant_smiles": "[OH:3][O:4]C(C)=O.F", "numbered_atoms": "1 is the centre, 2 leaves it, and 3 or an atom like it attacks, and parts from 4. Protons on N, O, S and halogens are free to move, so the names are of the starting forms.", "total_charge": 0, "method": {"search": "A learned potential (OrbMol-v2), with a correction for the solvent that we fitted to DFT, searched at random for the complexes, intermediates and saddles, with protons passing directly or by way of the other molecules. It kept only paths on which the named etchant breaks the named bond, though a water may bind the centre too, and which leave the cluster's other bonds whole. So an attack by another of the molecules, on another bond or on a capping group may be faster. Most of that search ran on a quicker network that we taught to copy the potential, which then refined the lowest. All structures are closed shells, so no path by way of radicals, or of the solid's own electrons and holes, was searched.", "structures_and_vibrations": "B3LYP-D4 in PySCF, in a C-PCM continuum of water with SMD's radii (but at least 2 Å for metals), then converged the lowest candidates, followed each saddle downhill to both its ends by relaxations in short steps, and gave the vibrations, by differences of its forces. Its basis is def2-SVP on H to F, and def2-TZVP on heavier atoms without the main groups' f functions, with diffuse functions on N, chalcogens and halogens. Every structure, vibration and energy here is from DFT or beyond. ", "energies": "Final energies are single points by PySCF, in the def2-TZVPD basis with density fitting, in SMD's continuum of water at 25 °C, with SMD18's radii for Br and I and at least 2 Å for each metal. Elements past Kr have def2's scalar-relativistic core potentials, and there is no other relativity, no spin–orbit coupling and no counterpoise correction. The second continuum is C-PCM, with 1.2 times the van der Waals radii (1.32 Å for H, and at least 2.4 Å for metals) and no surface tensions. The values in a vacuum are on the same structures. There most ions with two or more negative charges don't bind their last electrons, which only the basis holds in. CCSD(T) is a composite estimate of its basis limit in a vacuum, with ωB97M-V's solvation energy added: Hartree–Fock in quadruple zeta, MP2's correlation extrapolated from triple and quadruple zeta (both by PySCF), and Psi4's DLPNO-CCSD(T) less its local MP2 in triple zeta, with its normal cut-offs, but for a tight one on pairs and looser ones on triples. The bases are jun-cc-pV(n+d)Z for H, B to F and Al to Cl, cc-pwCVnZ for the d block, and aug-cc-pwCVnZ less its highest diffuse shell for the heavier p block, with core potentials from Cu on. The d block's outer cores and the heavier p block's d shells are correlated, and other cores are frozen. On 14 small reactions of ours, the local approximation was 0.014 eV (0.6% of their mean size) from canonical CCSD(T) on average, and at most 0.04 eV (3%), and bound every complex a little too weakly.", "charges_and_bond_orders": "Charges, Wiberg's bond orders (both in intrinsic atomic orbitals) and frontier levels are ωB97M-V's in SMD. Atoms are numbered by their lines in that point's own structure, and angles are in degrees.", "free_energies": "A free energy adds to each method's energy the zero-point and thermal terms of a rigid rotor and harmonic oscillator, with Grimme's free-rotor entropy for soft modes, at 1 mol/L. Each state is the lowest arrangement that was found for it, with no symmetry number or entropy of conformers, so values are for one bond. Changes of conformer and of hydrogen bonds, the moves of protons away from an intermediate's centre or within the reactants' and products' complexes, and a metal's uptake of water are all taken to be fast.", "barriers_and_rates": "The barrier is the largest rise in free energy along the path, from the separate reactants, their complex, or any intermediate that is reached before that rise's top. B3LYP-D4, with estimated thermal terms, judges which minima off the path are so reached. But where such a minimum seemed deep enough to raise the barrier, and its way in lay within about 30 kJ/mol of that top, ωB97M-V at 25 °C settles it for all methods. Every method's barrier is along the path that is lowest by ωB97M-V, which needn't be its own lowest. Rates are Eyring's, with no tunnelling or recrossing. The continuum is that of pure water at 25 °C at every temperature, which is a rough stand-in for a hot or concentrated bath, and its own entropy is counted in the energy. Bringing molecules together costs a gas's entropy here, so a barrier from the separate reactants probably grows too fast with temperature, by roughly 15 kJ/mol in 100 K, and these rates give no reliable activation energy."}, "known_errors": "These calculations missed their check against measurements, in every method. On 31 measured rates of molecules in water, ωB97M-V's barriers are 13 kJ/mol (17%) off on average, which is over a hundredfold in rate. It orders 49 of 53 clearly different pairs of molecules' rates rightly, but its differences are about as far off as the measured ones are large. Against 19 etch rates of Si, Ge and their compounds, each taken as one site's barrier, it's 27 kJ/mol (30%) off, and orders only 16 of 21 clear pairs rightly, so it doesn't predict selectivities. Its 22 activation energies are 30 kJ/mol (51%) too low on average. No molecule tested an oxidation, fluoride's attack on Si, or any bond of Si or Ge but Si–O, and nothing tested HfO₂, ZrO₂, a low-k film or any III–V compound but AlN. For Si–Si and Si–H bonds, ωB97M-V's barriers are 4 kJ/mol (5%) off on average against five etch rates of silicon, in baths with no oxidant. In our oxidations by peroxides, ωB97M-V is on average 14 kJ/mol (about 12% of the barrier) above CCSD(T) at 100 highest saddles whose O–O is over 1.7 Å, by up to 49, but on average level with it at 292 shorter ones. So a barrier with a long O–O is probably too high, and its choice between two mechanisms with unlike O–O lengths is unreliable. The products' complex is the lowest oxidised form that was found, which may lie further steps beyond the last saddle. In our own tests, three new searches in place of the one, with an earlier and less thorough way of following them up, moved 102 barriers by 4 kJ/mol (6%) on average, 13 of them by over 10, and by at most 26. Converging and vibrating the structures again in a triple-zeta basis on every atom moved 21 smaller cases' barriers by 1.2 kJ/mol (1.4%) on average, and by at most 4. The forces leave out the grid's response. Adding it, on a finer grid, moved 34 structures' free energies by 0.3 kJ/mol on average (0.4% of a typical barrier), and by at most 3.", "separate_reactants": {"about": "The zero of every level is the cluster alone at 1 mol/L, and the etchant together with its waters at 1 mol/L, each in the continuum. That leaves out the coming together of C₂H₄O₃ and HF from a dilute bath, whose free energy is +7 kJ/mol by ωB97M-V at 1 mol/L, from three waters round each.", "cluster": {"centre": "Si2", "centre's_charge": 1.24, "centre's_neighbours": [{"atoms": "Si2–Si4", "group": "SiH₃, which leaves", "length_ang": 2.342, "bond_order": 0.96, "charge": 0.35}, {"atoms": "Si2–O1", "group": "OH", "length_ang": 1.658, "bond_order": 0.75, "charge": -0.92, "hydrogen_bonds_accepted": 0, "angle_from_the_leaving_atom": 106}, {"atoms": "Si2–O3", "group": "OH", "length_ang": 1.658, "bond_order": 0.75, "charge": -0.92, "hydrogen_bonds_accepted": 0, "angle_from_the_leaving_atom": 106}, {"atoms": "Si2–H6", "group": "H", "length_ang": 1.486, "bond_order": 0.87, "charge": -0.21, "angle_from_the_leaving_atom": 115}], "highest_filled_eV": -10.141, "lowest_empty_eV": 0.832}, "etchant_with_its_waters": {"molecules": "C₂H₄O₃ + HF + 3 H₂O", "highest_filled_eV": -11.069}}, "mechanism": "oxidation in several steps", "lowest_path_found": [{"point": "the reactants' complex", "molecules": "C₂H₄O₃ + Si₂H₆O₂ + HF + 3 H₂O", "free_energy_at_25_C_kJ_per_mol": {"ωB97M-V": 14.2, "PBE0-D3(BJ)": 7.4, "r²SCAN-D4": 6.9, "LC-ωPBE-D3(BJ)": 13.7, "ωB97M-V in C-PCM": 18.3}, "energy_without_thermal_terms_by_ωB97M-V_kJ_per_mol": -49.0, "centre": "Si2", "centre's_charge": 1.2, "centre's_neighbours": [{"atoms": "Si2–Si4", "group": "SiH₃, which leaves", "length_ang": 2.348, "bond_order": 0.95, "charge": 0.34}, {"atoms": "Si2–O1", "group": "OH", "length_ang": 1.658, "bond_order": 0.75, "charge": -0.9, "hydrogen_bonds_accepted": 1, "angle_from_the_leaving_atom": 106}, {"atoms": "Si2–O3", "group": "OH", "length_ang": 1.659, "bond_order": 0.75, "charge": -0.89, "hydrogen_bonds_accepted": 1, "angle_from_the_leaving_atom": 111}, {"atoms": "Si2–H15", "group": "H", "length_ang": 1.483, "bond_order": 0.88, "charge": -0.18, "angle_from_the_leaving_atom": 114}]}, {"point": "saddle 1", "what": "Between the two ends of its descents, Si2–O5 forms and H20 moves from O5 to F10.", "unstable_mode_per_cm": "98i", "that_mode_mostly_changes": ["Si2–O5", "O5–H20", "F10–H20"], "free_energy_at_25_C_kJ_per_mol": {"ωB97M-V": 62.0, "PBE0-D3(BJ)": 59.3, "r²SCAN-D4": 51.7, "LC-ωPBE-D3(BJ)": 62.8, "ωB97M-V in C-PCM": 64.3}, "energy_without_thermal_terms_by_ωB97M-V_kJ_per_mol": 2.6, "note": "By ωB97M-V, with the thermal terms, it lies under a neighbouring minimum, and so is no barrier from that side.", "centre": "Si2", "centre's_charge": 1.22, "centre's_neighbours": [{"atoms": "Si2–Si4", "group": "SiH₃, which leaves", "length_ang": 2.343, "bond_order": 0.93, "charge": 0.32}, {"atoms": "Si2–O1", "group": "OH", "length_ang": 1.699, "bond_order": 0.66, "charge": -0.86, "hydrogen_bonds_accepted": 1, "angle_from_the_leaving_atom": 117}, {"atoms": "Si2–O3", "group": "OH", "length_ang": 1.707, "bond_order": 0.67, "charge": -0.94, "hydrogen_bonds_accepted": 0, "angle_from_the_leaving_atom": 97}, {"atoms": "Si2–O5", "group": "O(O)", "length_ang": 2.182, "bond_order": 0.25, "charge": -0.44, "hydrogen_bonds_accepted": 1, "angle_from_the_leaving_atom": 84}, {"atoms": "Si2–H15", "group": "H", "length_ang": 1.483, "bond_order": 0.85, "charge": -0.21, "angle_from_the_leaving_atom": 121}], "other_changing_bonds": [{"atoms": "O5–H20", "length_ang": 1.243, "bond_order": 0.39}, {"atoms": "F10–H20", "length_ang": 1.111, "bond_order": 0.44}]}, {"point": "intermediate 1", "what": "an adduct", "molecules": "Si₂C₂H₉O₅⁻ + HF + H₃O⁺ + 2 H₂O", "free_energy_at_25_C_kJ_per_mol": {"ωB97M-V": 62.7, "PBE0-D3(BJ)": 56.1, "r²SCAN-D4": 46.8, "LC-ωPBE-D3(BJ)": 65.1, "ωB97M-V in C-PCM": 68.8}, "energy_without_thermal_terms_by_ωB97M-V_kJ_per_mol": -2.6, "centre": "Si2", "centre's_charge": 1.21, "centre's_neighbours": [{"atoms": "Si2–Si4", "group": "SiH₃, which leaves", "length_ang": 2.374, "bond_order": 0.88, "charge": 0.31}, {"atoms": "Si2–O1", "group": "OH", "length_ang": 1.69, "bond_order": 0.69, "charge": -0.88, "hydrogen_bonds_accepted": 1, "angle_from_the_leaving_atom": 120}, {"atoms": "Si2–O3", "group": "OH", "length_ang": 1.867, "bond_order": 0.43, "charge": -0.79, "hydrogen_bonds_accepted": 2, "angle_from_the_leaving_atom": 94}, {"atoms": "Si2–O5", "group": "O(O)", "length_ang": 1.836, "bond_order": 0.5, "charge": -0.55, "hydrogen_bonds_accepted": 0, "angle_from_the_leaving_atom": 82}, {"atoms": "Si2–H15", "group": "H", "length_ang": 1.484, "bond_order": 0.85, "charge": -0.22, "angle_from_the_leaving_atom": 123}]}, {"point": "saddle 2", "what": "Between the two ends of its descents, H25 moves from O11 to O3.", "unstable_mode_per_cm": "565i", "that_mode_mostly_changes": ["O3–H25", "O11–H25"], "free_energy_at_25_C_kJ_per_mol": {"ωB97M-V": 60.5, "PBE0-D3(BJ)": 53.2, "r²SCAN-D4": 46.0, "LC-ωPBE-D3(BJ)": 59.0, "ωB97M-V in C-PCM": 66.6}, "energy_without_thermal_terms_by_ωB97M-V_kJ_per_mol": -0.8, "note": "By ωB97M-V, with the thermal terms, it lies under a neighbouring minimum, and so is no barrier from that side.", "centre": "Si2", "centre's_charge": 1.2, "centre's_neighbours": [{"atoms": "Si2–Si4", "group": "SiH₃, which leaves", "length_ang": 2.362, "bond_order": 0.91, "charge": 0.29}, {"atoms": "Si2–O1", "group": "OH", "length_ang": 1.688, "bond_order": 0.69, "charge": -0.88, "hydrogen_bonds_accepted": 1, "angle_from_the_leaving_atom": 116}, {"atoms": "Si2–O3", "group": "OH", "length_ang": 1.891, "bond_order": 0.41, "charge": -0.77, "hydrogen_bonds_accepted": 2, "angle_from_the_leaving_atom": 93}, {"atoms": "Si2–O5", "group": "O(O)", "length_ang": 1.842, "bond_order": 0.5, "charge": -0.54, "hydrogen_bonds_accepted": 0, "angle_from_the_leaving_atom": 95}, {"atoms": "Si2–H15", "group": "H", "length_ang": 1.486, "bond_order": 0.85, "charge": -0.2, "angle_from_the_leaving_atom": 124}], "other_changing_bonds": [{"atoms": "O3–H25", "length_ang": 1.249, "bond_order": 0.39}, {"atoms": "O11–H25", "length_ang": 1.177, "bond_order": 0.45}]}, {"point": "intermediate 2", "what": "an adduct", "molecules": "Si₂C₂H₁₀O₅ + HF + 3 H₂O", "free_energy_at_25_C_kJ_per_mol": {"ωB97M-V": 35.5, "PBE0-D3(BJ)": 32.5, "r²SCAN-D4": 27.6, "LC-ωPBE-D3(BJ)": 36.4, "ωB97M-V in C-PCM": 34.6}, "energy_without_thermal_terms_by_ωB97M-V_kJ_per_mol": -20.1, "centre": "Si2", "centre's_charge": 1.21, "centre's_neighbours": [{"atoms": "Si2–Si4", "group": "SiH₃, which leaves", "length_ang": 2.36, "bond_order": 0.9, "charge": 0.32}, {"atoms": "Si2–O1", "group": "OH", "length_ang": 1.684, "bond_order": 0.69, "charge": -0.87, "hydrogen_bonds_accepted": 1, "angle_from_the_leaving_atom": 119}, {"atoms": "Si2–O3", "group": "OH₂", "length_ang": 1.934, "bond_order": 0.37, "charge": -0.73, "hydrogen_bonds_accepted": 0, "angle_from_the_leaving_atom": 90}, {"atoms": "Si2–O5", "group": "O(O)", "length_ang": 1.808, "bond_order": 0.53, "charge": -0.54, "hydrogen_bonds_accepted": 0, "angle_from_the_leaving_atom": 87}, {"atoms": "Si2–H15", "group": "H", "length_ang": 1.479, "bond_order": 0.86, "charge": -0.21, "angle_from_the_leaving_atom": 123}]}, {"point": "saddle 3", "what": "Between the two ends of its descents, Si2–O6 forms, Si4–O5 forms, Si2–Si4 breaks and O5–O6 breaks.", "unstable_mode_per_cm": "465i", "that_mode_mostly_changes": ["O5–O6", "Si4–O5"], "free_energy_at_25_C_kJ_per_mol": {"ωB97M-V": 69.9, "PBE0-D3(BJ)": 53.4, "r²SCAN-D4": 26.0, "LC-ωPBE-D3(BJ)": 85.5, "ωB97M-V in C-PCM": 67.0}, "energy_without_thermal_terms_by_ωB97M-V_kJ_per_mol": 18.7, "centre": "Si2", "centre's_charge": 1.31, "centre's_neighbours": [{"atoms": "Si2–Si4", "group": "SiH₃, which leaves", "length_ang": 2.442, "bond_order": 0.7, "charge": 0.36}, {"atoms": "Si2–O1", "group": "OH", "length_ang": 1.672, "bond_order": 0.7, "charge": -0.88, "hydrogen_bonds_accepted": 1, "angle_from_the_leaving_atom": 121}, {"atoms": "Si2–O3", "group": "OH₂", "length_ang": 1.858, "bond_order": 0.42, "charge": -0.73, "hydrogen_bonds_accepted": 0, "angle_from_the_leaving_atom": 94}, {"atoms": "Si2–O5", "group": "O(O)", "length_ang": 1.74, "bond_order": 0.62, "charge": -0.56, "hydrogen_bonds_accepted": 0, "angle_from_the_leaving_atom": 70}, {"atoms": "Si2–O6", "group": "O(C)(O)", "length_ang": 2.933, "bond_order": 0.05, "charge": -0.34, "hydrogen_bonds_accepted": 0, "angle_from_the_leaving_atom": 99}, {"atoms": "Si2–H15", "group": "H", "length_ang": 1.478, "bond_order": 0.85, "charge": -0.21, "angle_from_the_leaving_atom": 122}], "other_changing_bonds": [{"atoms": "Si4–O5", "length_ang": 2.457, "bond_order": 0.18}, {"atoms": "O5–O6", "length_ang": 1.647, "bond_order": 0.71}]}, {"point": "the products' complex", "molecules": "Si₂H₆O₃ + C₂H₄O₂ + HF + 3 H₂O", "free_energy_at_25_C_kJ_per_mol": {"ωB97M-V": -535.8, "PBE0-D3(BJ)": -517.7, "r²SCAN-D4": -525.9, "LC-ωPBE-D3(BJ)": -526.4, "ωB97M-V in C-PCM": -538.9}, "energy_without_thermal_terms_by_ωB97M-V_kJ_per_mol": -601.1, "centre": "Si2", "centre's_charge": 1.69, "centre's_neighbours": [{"atoms": "Si2–Si4", "group": "SiH₃(O), which leaves", "length_ang": 3.171, "bond_order": 0, "charge": 1.04}, {"atoms": "Si2–O1", "group": "OH", "length_ang": 1.633, "bond_order": 0.79, "charge": -0.93, "hydrogen_bonds_accepted": 0}, {"atoms": "Si2–O3", "group": "OH", "length_ang": 1.644, "bond_order": 0.73, "charge": -0.91, "hydrogen_bonds_accepted": 1}, {"atoms": "Si2–O5", "group": "O(Si)", "length_ang": 1.63, "bond_order": 0.72, "charge": -1.02, "hydrogen_bonds_accepted": 0}, {"atoms": "Si2–H15", "group": "H", "length_ang": 1.469, "bond_order": 0.85, "charge": -0.21}]}], "barrier": {"at_25_C_kJ_per_mol": {"ωB97M-V": 69.9, "PBE0-D3(BJ)": 59.3, "r²SCAN-D4": 51.7, "LC-ωPBE-D3(BJ)": 85.5, "ωB97M-V in C-PCM": 68.8}, "range_over_the_methods_kJ_per_mol": 33.8, "that_range_as_percent_of_ωB97M-V's_barrier": 48, "by_ωB97M-V_it_runs": "from the separate reactants to saddle 3", "its_parts_by_ωB97M-V_kJ_per_mol": {"energy_in_a_vacuum": 20.4, "the_continuum": -1.7, "zero_point_energy": 2.9, "thermal_enthalpy": 1.5, "minus_T_times_entropy": 46.9}, "the_same_rise_by_the_structures'_B3LYP-D4_kJ_per_mol": 46.6}, "rates": [{"celsius": 25, "barrier_by_ωB97M-V_kJ_per_mol": 69.9, "log10_of_the_rate_per_second_with_1_mol_per_L_of_etchant_with_its_parts_together": {"ωB97M-V": 0.5, "PBE0-D3(BJ)": 2.4, "r²SCAN-D4": 3.7, "LC-ωPBE-D3(BJ)": -2.2, "ωB97M-V in C-PCM": 0.7}}, {"celsius": 80, "barrier_by_ωB97M-V_kJ_per_mol": 79.6, "log10_of_the_rate_per_second_with_1_mol_per_L_of_etchant_with_its_parts_together": {"ωB97M-V": 1.1, "PBE0-D3(BJ)": 2.5, "r²SCAN-D4": 3.6, "LC-ωPBE-D3(BJ)": -1.2, "ωB97M-V in C-PCM": 1.1}}], "another_path": {"mechanism": "oxidation in several steps", "points": ["the reactants' complex", "saddle 1", "intermediate 1", {"point": "saddle 4", "what": "Between the two ends of its descents, Si4–O5 forms, Si2–Si4 breaks and O5–O6 breaks.", "unstable_mode_per_cm": "377i", "that_mode_mostly_changes": ["O5–O6", "Si4–O5"], "free_energy_at_25_C_kJ_per_mol": {"ωB97M-V": 74.0, "PBE0-D3(BJ)": 63.2, "r²SCAN-D4": 34.4, "LC-ωPBE-D3(BJ)": 89.9, "ωB97M-V in C-PCM": 76.8}, "energy_without_thermal_terms_by_ωB97M-V_kJ_per_mol": 13.5, "centre": "Si2", "centre's_charge": 1.31, "centre's_neighbours": [{"atoms": "Si2–Si4", "group": "SiH₃, which leaves", "length_ang": 2.417, "bond_order": 0.76, "charge": 0.3}, {"atoms": "Si2–O1", "group": "OH", "length_ang": 1.706, "bond_order": 0.64, "charge": -0.84, "hydrogen_bonds_accepted": 1, "angle_from_the_leaving_atom": 122}, {"atoms": "Si2–O3", "group": "OH", "length_ang": 1.704, "bond_order": 0.65, "charge": -0.85, "hydrogen_bonds_accepted": 1, "angle_from_the_leaving_atom": 125}, {"atoms": "Si2–O5", "group": "O(O)", "length_ang": 1.758, "bond_order": 0.53, "charge": -0.54, "hydrogen_bonds_accepted": 1, "angle_from_the_leaving_atom": 77}, {"atoms": "Si2–H15", "group": "H", "length_ang": 1.525, "bond_order": 0.76, "charge": -0.27, "angle_from_the_leaving_atom": 89}], "other_changing_bonds": [{"atoms": "Si4–O5", "length_ang": 2.648, "bond_order": 0.13}, {"atoms": "O5–O6", "length_ang": 1.582, "bond_order": 0.79}]}, "the products' complex"], "barrier_at_25_C_kJ_per_mol": {"ωB97M-V": 74.0, "PBE0-D3(BJ)": 63.2, "r²SCAN-D4": 51.7, "LC-ωPBE-D3(BJ)": 89.9, "ωB97M-V in C-PCM": 76.8}}, "net_reaction": {"about": "That bond's reaction with the neutral reagent, between separate molecules in the continuum with no explicit water, each at 1 mol/L but for water, which is pure. The path's own products may differ from these, as by taking up water. Against eight measured equilibria, ωB97M-V's net reactions are 28 kJ/mol (109%) too favourable for the four in which HF replaces a borate's OH, and 6 (47%) off on average for the rest.", "smiles": "CC(=O)OO + O[SiH](O)[SiH3] >> CC(=O)O + O[SiH](O)O[SiH3]", "free_energy_at_25_C_kJ_per_mol": {"ωB97M-V": -552.6, "PBE0-D3(BJ)": -524.3, "r²SCAN-D4": -533.2, "LC-ωPBE-D3(BJ)": -541.3, "CCSD(T)": -560.0, "ωB97M-V in C-PCM": -552.8}, "energy_without_thermal_terms_by_ωB97M-V_kJ_per_mol": -562.1}, "other_saddles_or_held_points": {"about": "These are the structures' own B3LYP-D4 energies, with no thermal terms, above the reactants' complex. None is on the paths above.", "list": [{"between": ["the reactants' complex", "intermediate 2"], "is_a_saddle": true, "energy_kJ_per_mol": 95.3, "changing_bonds_ang": ["Si–O 1.80", "Si–O 1.95", "O–H 0.98", "O–H 1.01"]}]}, "starts_in_the_search": 7371, "series": ["Si–SiH₃, with H or OH on the centre, in which what changes is the number of OH groups on the centre", "SiH(OH)₂–SiH₃ with each etchant"], "structures_ang": {"the separate cluster": ["O -0.580 -1.739 -0.447", "Si -0.658 -0.163 0.062", "O -0.784 -0.036 1.710", "Si 1.394 0.815 -0.506", "H -1.400 -2.255 -0.507", "H -1.851 0.473 -0.554", "H -1.647 -0.178 2.130", "H 1.439 2.221 -0.027", "H 2.509 0.057 0.121", "H 1.578 0.806 -1.981"], "the reactants' complex": ["O 1.303 0.932 -1.695", "Si -0.284 1.228 -2.073", "O -1.255 1.103 -0.732", "Si -0.877 -0.353 -3.704", "O -0.680 2.110 1.651", "O -0.953 0.911 2.380", "C 0.111 0.090 2.481", "C -0.241 -1.153 3.234", "O 1.200 0.343 2.000", "F 0.122 -2.885 -0.330", "O -2.062 -1.295 0.020", "O 1.910 -1.288 -0.222", "O 2.258 2.346 0.348", "H 1.715 1.536 -1.010", "H -0.426 2.639 -2.505", "H -1.560 0.189 -0.442", "H -0.641 -1.728 -3.191", "H -0.062 -0.157 -4.933", "H -2.314 -0.216 -4.060", "H -0.903 1.824 0.712", "H -1.263 -1.120 3.630", "H 0.484 -1.284 4.051", "H -0.135 -2.003 2.543", "H 0.899 -2.200 -0.290", "H -1.308 -1.919 -0.072", "H -2.255 -1.272 0.970", "H 1.848 -0.858 0.656", "H 1.714 -0.553 -0.856", "H 1.794 1.805 1.023", "H 1.862 3.229 0.416"], "saddle 1": ["O 0.366 -2.075 -0.365", "Si -1.328 -1.949 -0.389", "O -1.743 -3.604 -0.349", "Si -2.392 -1.331 1.606", "O -0.944 0.190 -0.596", "O 0.000 0.736 0.336", "C -0.327 1.938 0.841", "C -1.581 2.606 0.389", "O 0.470 2.394 1.650", "F -0.076 0.855 -2.680", "O 2.518 0.926 -2.178", "O 2.662 0.687 1.941", "O 2.558 -0.702 -0.218", "H 0.664 -2.991 -0.246", "H -1.886 -1.558 -1.706", "H -1.646 -4.098 -1.178", "H -3.716 -0.728 1.282", "H -2.641 -2.508 2.483", "H -1.631 -0.331 2.399", "H -0.494 0.533 -1.703", "H -2.448 1.963 0.598", "H -1.547 2.762 -0.699", "H -1.682 3.565 0.909", "H 2.602 -0.144 0.644", "H 1.568 0.931 -2.462", "H 3.022 0.614 -2.945", "H 1.931 1.348 1.897", "H 3.481 1.204 2.006", "H 1.665 -1.187 -0.248", "H 2.575 -0.050 -1.019"], "intermediate 1": ["O -0.518 -0.437 -0.347", "Si 0.357 -0.489 1.099", "O 1.905 -0.382 0.062", "Si 0.946 -2.571 2.074", "O -1.134 -0.723 2.145", "O -1.989 0.453 2.272", "C -3.038 0.454 1.434", "C -3.952 1.611 1.708", "O -3.203 -0.381 0.562", "F 2.312 -1.984 -1.710", "O 2.071 1.529 -1.705", "O 2.872 -0.041 -3.579", "O -0.449 1.776 -1.903", "H -1.465 -0.639 -0.210", "H 0.667 0.818 1.729", "H 2.712 -0.334 0.601", "H 1.372 -2.384 3.490", "H 2.084 -3.214 1.359", "H -0.181 -3.544 2.075", "H 2.388 0.990 -2.519", "H -4.068 2.191 0.780", "H -3.579 2.254 2.514", "H -4.940 1.207 1.981", "H 2.697 -0.869 -3.082", "H 2.053 0.846 -0.948", "H 1.072 1.750 -1.853", "H 2.285 -0.075 -4.352", "H 2.134 -1.335 -0.939", "H -0.819 2.533 -1.422", "H -0.590 0.988 -1.315"], "saddle 2": ["O -0.536 -0.868 -0.194", "Si 0.453 -0.580 1.144", "O 1.912 -0.783 -0.042", "Si 0.970 1.681 1.589", "O -0.929 -0.655 2.359", "O -1.804 0.498 2.331", "C -2.917 0.333 1.595", "C -3.836 1.508 1.739", "O -3.126 -0.649 0.905", "F 2.382 -1.776 -3.642", "O 2.044 0.450 -2.126", "O 1.905 -3.018 -1.630", "O -0.502 1.008 -2.183", "H -1.470 -1.009 0.056", "H 0.975 -1.718 1.944", "H 2.774 -0.746 0.405", "H 0.204 2.577 0.677", "H 2.413 1.966 1.353", "H 0.661 2.092 2.985", "H 2.205 -0.242 -2.811", "H -4.743 1.167 2.262", "H -4.128 1.849 0.735", "H -3.373 2.327 2.303", "H 2.616 -3.632 -1.383", "H 2.004 -0.125 -1.100", "H 1.093 0.768 -2.261", "H 1.908 -2.305 -0.940", "H 2.200 -2.352 -2.813", "H -0.718 1.874 -1.804", "H -0.637 0.360 -1.448"], "intermediate 2": ["O -0.676 -0.233 -0.668", "Si 0.078 -0.041 0.826", "O 1.714 0.182 -0.182", "Si 0.977 -1.941 1.900", "O -1.412 -0.302 1.817", "O -2.365 0.800 1.776", "C -3.364 0.622 0.893", "C -4.407 1.688 1.040", "O -3.395 -0.294 0.090", "F 1.365 -0.714 -4.133", "O -0.142 0.807 -3.045", "O 2.514 -1.673 -1.849", "O 3.804 0.986 1.227", "H -1.624 -0.460 -0.589", "H 0.292 1.342 1.303", "H 2.510 0.498 0.340", "H 2.151 -1.524 2.718", "H 1.473 -2.895 0.870", "H 0.038 -2.671 2.790", "H 0.723 -0.044 -3.678", "H -4.692 2.047 0.041", "H -4.062 2.519 1.666", "H -5.293 1.227 1.506", "H 2.121 -2.528 -1.614", "H 0.274 1.674 -2.916", "H -0.328 0.452 -2.128", "H 2.019 -0.543 -0.818", "H 2.130 -1.440 -2.722", "H 3.813 0.530 2.085", "H 3.762 1.930 1.450"], "saddle 3": ["O -0.721 0.023 -0.708", "Si 0.218 0.194 0.665", "O 1.720 0.315 -0.421", "Si 1.059 -1.756 1.870", "O -0.939 -0.326 1.856", "O -2.285 0.578 2.145", "C -3.285 0.310 1.333", "C -4.572 0.961 1.776", "O -3.202 -0.393 0.327", "F 1.043 -0.463 -4.325", "O -0.423 1.026 -3.143", "O 2.138 -1.591 -2.107", "O 3.953 0.948 0.777", "H -1.649 -0.228 -0.487", "H 0.445 1.575 1.141", "H 2.586 0.570 0.034", "H 1.461 -1.395 3.254", "H 2.291 -2.202 1.155", "H 0.141 -2.920 1.920", "H 0.417 0.196 -3.829", "H -4.408 1.727 2.543", "H -5.218 0.169 2.190", "H -5.073 1.393 0.898", "H 3.078 -1.799 -2.227", "H -0.031 1.909 -3.060", "H -0.529 0.682 -2.209", "H 1.914 -0.440 -1.084", "H 1.825 -1.261 -2.979", "H 4.118 0.356 1.530", "H 3.926 1.838 1.163"], "the products' complex": ["O 1.375 -3.361 0.342", "Si 1.111 -2.372 1.614", "O 1.027 -0.794 1.158", "Si -1.929 -2.888 2.357", "O -0.295 -2.692 2.376", "O 1.219 2.812 -0.926", "C 0.214 3.498 -0.749", "C 0.178 4.980 -0.980", "O -0.937 3.003 -0.334", "F -0.347 -3.197 -1.695", "O 1.925 0.198 -1.147", "O -0.388 -0.856 -2.095", "O -1.202 0.430 0.169", "H 0.752 -3.348 -0.425", "H 2.210 -2.606 2.559", "H 1.515 -0.485 0.348", "H -2.346 -3.387 3.687", "H -2.308 -3.866 1.309", "H -2.589 -1.589 2.079", "H -0.379 -2.150 -1.884", "H -0.090 5.489 -0.041", "H -0.606 5.216 -1.716", "H 1.150 5.338 -1.338", "H -0.921 2.008 -0.161", "H 1.682 1.154 -1.067", "H 2.829 0.169 -1.495", "H 0.534 -0.531 -1.933", "H -0.892 -0.433 -1.357", "H -0.475 -0.003 0.681", "H -2.019 0.264 0.665"], "saddle 4": ["O -1.687 -1.867 1.048", "Si -0.884 -1.737 -0.452", "O 0.782 -2.075 -0.342", "Si -1.982 -0.817 -2.398", "O -0.642 -0.007 -0.262", "O 0.191 0.399 1.020", "C 0.021 1.657 1.390", "C -1.034 2.490 0.736", "O 0.781 2.065 2.272", "F -2.565 -0.216 2.647", "O 2.742 -0.420 -0.423", "O 3.203 0.688 1.856", "O 1.354 1.277 -1.767", "H -2.018 -2.752 1.264", "H -1.269 -3.136 -0.922", "H 1.021 -3.007 -0.461", "H -1.983 0.635 -2.725", "H -1.405 -1.533 -3.575", "H -3.406 -1.250 -2.287", "H -2.194 -0.858 1.990", "H -1.106 3.455 1.250", "H -1.999 1.965 0.751", "H -0.765 2.648 -0.319", "H 0.511 0.904 -1.424", "H 2.920 -0.007 0.502", "H 1.997 -1.119 -0.330", "H 2.376 1.145 2.138", "H 3.390 0.041 2.554", "H 2.311 0.306 -1.002", "H 1.338 1.123 -2.724"]}, "run_times": ["search by a learned potential (OrbMol-v2) plus a model of solvation (30 atoms): 821 s on 32 vCPUs (Intel Xeon).", "convergence of saddles, with the descents to their ends, by B3LYP-D4 in C-PCM water, in PySCF, 5 runs (30 atoms): 821 to 2,337 s each on 8 vCPUs (AMD EPYC, Intel Xeon).", "relaxation of the lowest candidates by B3LYP-D4 in C-PCM water, in PySCF, 4 runs (30 atoms): 410 to 737 s each on 8 vCPUs (AMD EPYC).", "vibrations by B3LYP-D4 in C-PCM water, in PySCF, 8 runs (30 atoms): 538 to 1,235 s each on 32 vCPUs (AMD EPYC, Intel Xeon).", "def2-TZVPD single points in PySCF, in four functionals in SMD water, and in ωB97M-V also in C-PCM and a vacuum, 9 runs (30 atoms): 691 to 1,094 s each on 8 vCPUs (AMD EPYC, Intel Xeon).", "search by a learned potential (OrbMol-v2) plus a model of solvation, 3 runs (8 to 10 atoms): 22 to 279 s each on 4 vCPUs (AMD EPYC).", "relaxation of the lowest candidates by B3LYP-D4 in C-PCM water, in PySCF, 5 runs (8 to 20 atoms): 30 to 468 s each on 4 vCPUs (AMD EPYC).", "vibrations by B3LYP-D4 in C-PCM water, in PySCF, 4 runs (8 to 11 atoms): 50 to 141 s each on 4 vCPUs (AMD EPYC).", "search by a learned potential (OrbMol-v2) plus a model of solvation, 2 runs (11 to 20 atoms): 52 to 1,059 s each on 16 vCPUs (AMD EPYC).", "vibrations by B3LYP-D4 in C-PCM water, in PySCF (20 atoms): 291 s on 16 vCPUs (AMD EPYC).", "def2-TZVPD single points in PySCF, in four functionals in SMD water, and in ωB97M-V also in C-PCM and a vacuum, 5 runs (8 to 20 atoms): 44 to 372 s each on 4 vCPUs (AMD EPYC)."]}